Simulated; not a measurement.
{"material": "amorphous Ti₀.₆Nb₀.₄O₂.₂ on InGaAs₂", "family": "amorphous insulators on silicon, germanium and other cubic channels", "design": {"channel": "InGaAs2", "host": "Ti", "guest": "Nb", "share": 0.4, "nitrogen": 0}, "what": "one periodic stack of amorphous Ti₀.₆Nb₀.₄O₂.₂ and InGaAs₂(001), with two interfaces", "formula": "Ga24In24Nb18Ti27As40O111", "method": "A stack is periodic, with two abrupt interfaces on InGaAs₂(001), and has no native oxide, interlayer, hydrogen or fixed charge. Both of the channel's faces end in Ga and In. The insulator has just enough extra anions to take the electrons of the faces' cut bonds. The channel is an unstrained, ordered cell of eight atoms, and not a random alloy. The insulator was melted and quenched between the faces by the learned potential PET-MAD, with every mass set to 25 u, under restraints that keep the channel whole, its back bonds free of anions, the anions apart and the film unpolarised. Then r²SCAN relaxed it for up to about eight steps at one k-point, with the channel's inner planes held, and lined up the two sides by the potentials at their atoms. The insulator's edges are medians over 6 cells of the glass alone, which PET-MAD quenched and r²SCAN relaxed. They are from PBE0 with 1/ε∞ of exact exchange, in one snapshot of PET-MAD's zero-point and 300 K vibrations. The channel's edges are HSE06's at r²SCAN's lattice, with the valence edge raised as spin–orbit coupling raises r²SCAN's. The code is our DFT code, but for the channel's lattice and spin–orbit shift and the glass's ε∞, which are VASP's.", "check_against_measurements": {"summary": "This method failed its check, against internal photoemission from one group on 12 channels and photoemission from seven groups on silicon. Between channels, a change in the insulator's conduction edge over the channel's valence edge was 0.68 eV off (root mean square), where 0.5 was allowed and predicting no change gives 0.70. A change of insulator was 0.69 eV off for electrons, against 0.64, and 0.87 for holes, against 0.92. Without silica, both were about twice as far off as predicting no change. Against internal photoemission, the conduction edges of insulators other than silica lay 0.5 eV too low on silicon, on average, and 0.5 eV too high on germanium. Barriers for holes were 0.7 eV too high on average, and Al₂O₃'s and HfO₂'s on silicon 0.9 to 2.3 eV too high. Nine of the alloy channels weren't compared, SiGe among them. The channel's gap, which the barrier for electrons subtracts, is unchecked, as are the density, the permittivity and the bonds.", "properties": {}}, "caveats": ["The potential feels no long-range field, and it sets where the ions near the interface end up, and so the interface's dipole. Melting eight pairs again in r²SCAN moved their mean barriers by up to 0.7 eV, and the standard errors leave that out.", "A stack has a gap if r²SCAN gives it over 0.3 eV at its one k-point. The others are averaged in, and the mean is unsound if they are the majority.", "By our own rule, a cell is partly crystallised if its cations' strongest Bragg peak is over half a perfect crystal's. Glassy ones have 0.15 to 0.4 of it, and some lie between.", "The hybrid's gaps of these glasses can miss those of real films by about 2 eV either way. Silica's is 9.9 eV against a measured 8.9 (Afanas'ev and Stesmans, 2000)."], "this_stack": {"electron_barrier_ev": 1.733, "hole_barrier_ev": 2.755, "r2scan_gap_at_one_k_point_ev": 1.505}, "mean_of_all_stacks": {"electron_barrier_ev": 1.382, "hole_barrier_ev": 3.1, "percent_with_a_gap": 100.0}, "partly_crystallised": false, "strongest_bragg_peak_of_the_cations": 0.208, "mean_atom_of_the_channel_faces": {"bonds_to_insulator_anions": 2.125, "bonds_to_insulator_cations": 0.25, "bonds_along_the_face": 0.0, "share_with_under_four_bonds": 0.0}, "largest_force_left_ev_angstrom": 0.149, "quench_ps": 14.4, "structure_from_learned_potential": {"lattice_angstrom": [[11.782, 0.0, 0.0], [0.0, 11.782, 0.0], [0.0, 0.0, 34.395]], "sites_fractional": [["Ga", 0.0135, 0.024, 0.4252], ["In", 0.24, 0.2468, 0.4219], ["Ga", 0.0062, 0.5115, 0.4157], ["In", 0.2056, 0.7391, 0.4284], ["Ga", 0.537, 0.0326, 0.43], ["In", 0.7425, 0.2457, 0.4336], ["Ga", 0.4697, 0.4699, 0.4205], ["In", 0.7637, 0.7405, 0.4369], ["As", 0.1141, 0.3731, 0.3787], ["As", 0.3906, 0.122, 0.386], ["As", 0.1055, 0.8798, 0.3824], ["As", 0.3788, 0.6374, 0.3898], ["As", 0.6114, 0.3653, 0.3844], ["As", 0.8858, 0.1408, 0.3855], ["As", 0.6256, 0.8727, 0.3926], ["As", 0.8731, 0.629, 0.3821], ["Ga", 0.9972, 0.2492, 0.3396], ["In", 0.253, 0.9999, 0.3428], ["Ga", 0.9959, 0.7501, 0.3405], ["In", 0.2563, 0.5069, 0.3424], ["Ga", 0.4969, 0.2472, 0.3415], ["In", 0.7526, 0.001, 0.3455], ["Ga", 0.5042, 0.7548, 0.3457], ["In", 0.7417, 0.4935, 0.342], ["As", 0.1151, 0.125, 0.2997], ["As", 0.385, 0.375, 0.2997], ["As", 0.1151, 0.625, 0.2997], ["As", 0.385, 0.875, 0.2997], ["As", 0.6151, 0.125, 0.2997], ["As", 0.885, 0.375, 0.2997], ["As", 0.6151, 0.625, 0.2997], ["As", 0.885, 0.875, 0.2997], ["Ga", 0.0, 0.0, 0.2569], ["In", 0.25, 0.25, 0.2569], ["Ga", 0.0, 0.5, 0.2569], ["In", 0.25, 0.75, 0.2569], ["Ga", 0.5, 0.0, 0.2569], ["In", 0.75, 0.25, 0.2569], ["Ga", 0.5, 0.5, 0.2569], ["In", 0.75, 0.75, 0.2569], ["As", 0.1151, 0.375, 0.2141], ["As", 0.385, 0.125, 0.2141], ["As", 0.1151, 0.875, 0.2141], ["As", 0.385, 0.625, 0.2141], ["As", 0.6151, 0.375, 0.2141], ["As", 0.885, 0.125, 0.2141], ["As", 0.6151, 0.875, 0.2141], ["As", 0.885, 0.625, 0.2141], ["Ga", 0.0, 0.25, 0.1713], ["In", 0.25, 0.0, 0.1713], ["Ga", 0.0, 0.75, 0.1713], ["In", 0.25, 0.5, 0.1713], ["Ga", 0.5, 0.25, 0.1713], ["In", 0.75, 0.0, 0.1713], ["Ga", 0.5, 0.75, 0.1713], ["In", 0.75, 0.5, 0.1713], ["As", 0.1151, 0.125, 0.1285], ["As", 0.385, 0.375, 0.1285], ["As", 0.1151, 0.625, 0.1285], ["As", 0.385, 0.875, 0.1285], ["As", 0.6151, 0.125, 0.1285], ["As", 0.885, 0.375, 0.1285], ["As", 0.6151, 0.625, 0.1285], ["As", 0.885, 0.875, 0.1285], ["Ga", 0.9947, 0.0038, 0.0862], ["In", 0.2475, 0.2535, 0.0842], ["Ga", 0.0018, 0.5036, 0.085], ["In", 0.2401, 0.76, 0.0846], ["Ga", 0.4954, 0.0008, 0.0837], ["In", 0.7526, 0.2471, 0.0866], ["Ga", 0.4929, 0.5089, 0.0872], ["In", 0.749, 0.7495, 0.0844], ["As", 0.1104, 0.3784, 0.0409], ["As", 0.3771, 0.1268, 0.0386], ["As", 0.1058, 0.8884, 0.0414], ["As", 0.374, 0.629, 0.0431], ["As", 0.6251, 0.3931, 0.0486], ["As", 0.8764, 0.118, 0.0429], ["As", 0.6139, 0.8754, 0.0417], ["As", 0.8912, 0.6314, 0.0413], ["Ga", 0.9889, 0.2443, 0.001], ["In", 0.1959, 0.0438, 0.996], ["Ga", 0.9723, 0.7879, 0.9968], ["In", 0.2529, 0.4965, 0.9978], ["Ga", 0.5302, 0.2485, 0.0127], ["In", 0.7508, 0.989, 0.9953], ["Ga", 0.505, 0.742, 0.0022], ["In", 0.7899, 0.4727, 0.0027], ["O", 0.1821, 0.5317, 0.5879], ["O", 0.8975, 0.7426, 0.4763], ["Ti", 0.8933, 0.0756, 0.5107], ["O", 0.3823, 0.1745, 0.8349], ["O", 0.7193, 0.4687, 0.9423], ["Ti", 0.8565, 0.6954, 0.7701], ["Ti", 0.8904, 0.5542, 0.8365], ["Nb", 0.3109, 0.5237, 0.8998], ["O", 0.9398, 0.4012, 0.8205], ["O", 0.0535, 0.7188, 0.8787], ["O", 0.4104, 0.4398, 0.8037], ["Ti", 0.041, 0.3222, 0.7905], ["Ti", 0.0805, 0.4032, 0.5808], ["Nb", 0.4397, 0.0852, 0.5228], ["Nb", 0.5695, 0.7895, 0.7487], ["O", 0.5897, 0.1306, 0.631], ["O", 0.2947, 0.7063, 0.9157], ["Ti", 0.9393, 0.2315, 0.7165], ["O", 0.1153, 0.033, 0.6405], ["O", 0.567, 0.1231, 0.5545], ["Nb", 0.4164, 0.4488, 0.6712], ["O", 0.0324, 0.1174, 0.5287], ["Ti", 0.3907, 0.5886, 0.8009], ["O", 0.3846, 0.4769, 0.9536], ["O", 0.4837, 0.1368, 0.9101], ["O", 0.0518, 0.7127, 0.9586], ["Ti", 0.4683, 0.813, 0.5632], ["Nb", 0.3572, 0.3852, 0.4987], ["O", 0.6924, 0.0269, 0.934], ["O", 0.9918, 0.1876, 0.8154], ["Nb", 0.8284, 0.9389, 0.72], ["O", 0.1125, 0.4315, 0.7492], ["O", 0.1312, 0.8815, 0.7211], ["O", 0.6537, 0.657, 0.4739], ["O", 0.2296, 0.2221, 0.6818], ["O", 0.113, 0.2651, 0.6012], ["Ti", 0.4549, 0.155, 0.6515], ["Ti", 0.3323, 0.4626, 0.5803], ["Ti", 0.3239, 0.3138, 0.8185], ["O", 0.6641, 0.9548, 0.7111], ["O", 0.7514, 0.4965, 0.8324], ["Ti", 0.4335, 0.7412, 0.6542], ["O", 0.1359, 0.1015, 0.4482], ["Ti", 0.0628, 0.8486, 0.7662], ["O", 0.928, 0.9874, 0.4681], ["O", 0.3122, 0.271, 0.7631], ["O", 0.2924, 0.4374, 0.7025], ["O", 0.5697, 0.6169, 0.9769], ["Nb", 0.8774, 0.2194, 0.8507], ["O", 0.9315, 0.3045, 0.8939], ["O", 0.3033, 0.8108, 0.6669], ["O", 0.3532, 0.3789, 0.4398], ["Nb", 0.5511, 0.6037, 0.5092], ["O", 0.1557, 0.6481, 0.7029], ["Ti", 0.1577, 0.782, 0.6796], ["O", 0.5458, 0.477, 0.6998], ["O", 0.4342, 0.2473, 0.5055], ["O", 0.3799, 0.9365, 0.8797], ["O", 0.0082, 0.7064, 0.7514], ["O", 0.1306, 0.8351, 0.4743], ["O", 0.5113, 0.8016, 0.6147], ["O", 0.8665, 0.7045, 0.8208], ["Nb", 0.0126, 0.8013, 0.5069], ["O", 0.0375, 0.4073, 0.5304], ["O", 0.4969, 0.5474, 0.8974], ["O", 0.3411, 0.1276, 0.6164], ["O", 0.5086, 0.928, 0.7649], ["O", 0.1068, 0.6009, 0.445], ["O", 0.6508, 0.1123, 0.4501], ["O", 0.9607, 0.5007, 0.9548], ["Ti", 0.8664, 0.4082, 0.9267], ["Nb", 0.1899, 0.1576, 0.6334], ["O", 0.7512, 0.3974, 0.4651], ["O", 0.4336, 0.4882, 0.5409], ["O", 0.3216, 0.73, 0.5794], ["O", 0.5159, 0.7499, 0.7003], ["O", 0.1188, 0.839, 0.5538], ["Ti", 0.4508, 0.0675, 0.8641], ["O", 0.3888, 0.3807, 0.6203], ["Nb", 0.6155, 0.1884, 0.9358], ["O", 0.6378, 0.149, 0.991], ["O", 0.3208, 0.6282, 0.846], ["O", 0.8831, 0.3207, 0.7538], ["O", 0.7345, 0.9638, 0.609], ["O", 0.8183, 0.4793, 0.5374], ["O", 0.0679, 0.5857, 0.8082], ["Ti", 0.7686, 0.5673, 0.5762], ["O", 0.8682, 0.3218, 0.9758], ["O", 0.5999, 0.183, 0.7354], ["O", 0.4442, 0.0504, 0.6901], ["O", 0.7298, 0.7771, 0.7496], ["O", 0.8609, 0.8692, 0.9761], ["O", 0.9743, 0.4481, 0.464], ["O", 0.5427, 0.3225, 0.9597], ["Nb", 0.3418, 0.8503, 0.9255], ["O", 0.7418, 0.835, 0.878], ["O", 0.7432, 0.4826, 0.6203], ["O", 0.9142, 0.5383, 0.8892], ["O", 0.8752, 0.0903, 0.7129], ["Nb", 0.7692, 0.8731, 0.5668], ["O", 0.2731, 0.3545, 0.552], ["O", 0.8498, 0.065, 0.8647], ["O", 0.2763, 0.0925, 0.5251], ["O", 0.493, 0.4859, 0.4744], ["Ti", 0.0952, 0.5247, 0.496], ["O", 0.8603, 0.2218, 0.4929], ["O", 0.5936, 0.0217, 0.8506], ["O", 0.4579, 0.8319, 0.9612], ["O", 0.1474, 0.8064, 0.8074], ["O", 0.2358, 0.9366, 0.95], ["Nb", 0.1666, 0.7135, 0.5797], ["O", 0.1858, 0.5201, 0.9433], ["O", 0.4176, 0.9483, 0.5554], ["Ti", 0.1289, 0.5846, 0.7532], ["Ti", 0.7747, 0.4011, 0.7888], ["Nb", 0.7222, 0.9779, 0.8813], ["Nb", 0.5486, 0.4962, 0.9435], ["O", 0.0635, 0.6501, 0.5289], ["Ti", 0.6857, 0.1087, 0.5889], ["Ti", 0.149, 0.6747, 0.8409], ["O", 0.9503, 0.2953, 0.6683], ["O", 0.2425, 0.5132, 0.4986], ["Ti", 0.2178, 0.3098, 0.7266], ["O", 0.7715, 0.0486, 0.5443], ["O", 0.9141, 0.9023, 0.767], ["Ti", 0.8647, 0.3834, 0.4973], ["O", 0.3294, 0.392, 0.8738], ["O", 0.1086, 0.7453, 0.6282], ["O", 0.2119, 0.2864, 0.4836], ["O", 0.4615, 0.0093, 0.4772], ["O", 0.9506, 0.4328, 0.606], ["O", 0.2724, 0.6132, 0.769], ["O", 0.1717, 0.3308, 0.8184], ["Ti", 0.5481, 0.0438, 0.7281], ["O", 0.6272, 0.5941, 0.5573], ["O", 0.8146, 0.7202, 0.58], ["O", 0.7582, 0.2659, 0.8207], ["O", 0.9104, 0.8987, 0.5366], ["O", 0.4786, 0.2878, 0.6805], ["O", 0.89, 0.8568, 0.6844], ["O", 0.7333, 0.3264, 0.6802], ["O", 0.0991, 0.1707, 0.9753], ["O", 0.5115, 0.6825, 0.7824], ["O", 0.7178, 0.2506, 0.9044], ["O", 0.6296, 0.8412, 0.5463], ["Nb", 0.0521, 0.6019, 0.9206], ["Ti", 0.6131, 0.3314, 0.713], ["O", 0.4035, 0.5921, 0.6439], ["Ti", 0.1575, 0.1482, 0.5], ["O", 0.1574, 0.5411, 0.8778], ["O", 0.7813, 0.2344, 0.6013], ["O", 0.8408, 0.5478, 0.7677], ["Nb", 0.8282, 0.3487, 0.6345], ["O", 0.6511, 0.3927, 0.7599], ["O", 0.0788, 0.2262, 0.7412], ["O", 0.4539, 0.722, 0.5162]]}, "structure_after_r2scan": {"lattice_angstrom": [[11.782, 0.0, 0.0], [0.0, 11.782, 0.0], [0.0, 0.0, 34.395]], "sites_fractional": [["Ga", 0.0132, 0.0202, 0.4243], ["In", 0.2431, 0.2405, 0.4228], ["Ga", 0.0118, 0.5063, 0.4179], ["In", 0.2075, 0.7334, 0.4302], ["Ga", 0.5436, 0.0259, 0.4294], ["In", 0.7418, 0.245, 0.4339], ["Ga", 0.4705, 0.4648, 0.4221], ["In", 0.7709, 0.7342, 0.4398], ["As", 0.1175, 0.3694, 0.3799], ["As", 0.3942, 0.1183, 0.3865], ["As", 0.1069, 0.8741, 0.3834], ["As", 0.3821, 0.6349, 0.3917], ["As", 0.6124, 0.3646, 0.3846], ["As", 0.8873, 0.1421, 0.3858], ["As", 0.6317, 0.8661, 0.3931], ["As", 0.879, 0.6259, 0.3839], ["Ga", 0.9983, 0.25, 0.3397], ["In", 0.2526, 0.9988, 0.3435], ["Ga", 0.9963, 0.749, 0.3408], ["In", 0.257, 0.507, 0.3433], ["Ga", 0.4969, 0.2462, 0.3417], ["In", 0.7535, 0.001, 0.346], ["Ga", 0.5054, 0.7535, 0.3458], ["In", 0.7439, 0.4948, 0.3427], ["As", 0.1151, 0.125, 0.2997], ["As", 0.385, 0.375, 0.2997], ["As", 0.1151, 0.625, 0.2997], ["As", 0.385, 0.875, 0.2997], ["As", 0.6151, 0.125, 0.2997], ["As", 0.885, 0.375, 0.2997], ["As", 0.6151, 0.625, 0.2997], ["As", 0.885, 0.875, 0.2997], ["Ga", 0.0, 0.0, 0.2569], ["In", 0.25, 0.25, 0.2569], ["Ga", 0.0, 0.5, 0.2569], ["In", 0.25, 0.75, 0.2569], ["Ga", 0.5, 0.0, 0.2569], ["In", 0.75, 0.25, 0.2569], ["Ga", 0.5, 0.5, 0.2569], ["In", 0.75, 0.75, 0.2569], ["As", 0.1151, 0.375, 0.2141], ["As", 0.385, 0.125, 0.2141], ["As", 0.1151, 0.875, 0.2141], ["As", 0.385, 0.625, 0.2141], ["As", 0.6151, 0.375, 0.2141], ["As", 0.885, 0.125, 0.2141], ["As", 0.6151, 0.875, 0.2141], ["As", 0.885, 0.625, 0.2141], ["Ga", 0.0, 0.25, 0.1713], ["In", 0.25, 0.0, 0.1713], ["Ga", 0.0, 0.75, 0.1713], ["In", 0.25, 0.5, 0.1713], ["Ga", 0.5, 0.25, 0.1713], ["In", 0.75, 0.0, 0.1713], ["Ga", 0.5, 0.75, 0.1713], ["In", 0.75, 0.5, 0.1713], ["As", 0.1151, 0.125, 0.1285], ["As", 0.385, 0.375, 0.1285], ["As", 0.1151, 0.625, 0.1285], ["As", 0.385, 0.875, 0.1285], ["As", 0.6151, 0.125, 0.1285], ["As", 0.885, 0.375, 0.1285], ["As", 0.6151, 0.625, 0.1285], ["As", 0.885, 0.875, 0.1285], ["Ga", 0.9981, 0.0007, 0.086], ["In", 0.2511, 0.2492, 0.0842], ["Ga", 0.0035, 0.5014, 0.0851], ["In", 0.2449, 0.7558, 0.0847], ["Ga", 0.4969, 0.9991, 0.0836], ["In", 0.7542, 0.2448, 0.0865], ["Ga", 0.496, 0.5056, 0.0869], ["In", 0.7526, 0.7459, 0.0846], ["As", 0.1133, 0.3746, 0.0415], ["As", 0.3801, 0.1232, 0.0375], ["As", 0.1111, 0.8836, 0.0419], ["As", 0.3783, 0.6247, 0.0424], ["As", 0.6275, 0.3896, 0.047], ["As", 0.8795, 0.115, 0.0432], ["As", 0.6148, 0.8693, 0.0422], ["As", 0.8952, 0.6285, 0.0409], ["Ga", 0.995, 0.2398, 0.0017], ["In", 0.2002, 0.0377, 0.9957], ["Ga", 0.9819, 0.7807, 0.9965], ["In", 0.2589, 0.4883, 0.9985], ["Ga", 0.5349, 0.2436, 0.0112], ["In", 0.7574, 0.9782, 0.9977], ["Ga", 0.5129, 0.7318, 0.0017], ["In", 0.7937, 0.4687, 0.0026], ["O", 0.2046, 0.5078, 0.5904], ["O", 0.9052, 0.7279, 0.4798], ["Ti", 0.9008, 0.0662, 0.5099], ["O", 0.3973, 0.157, 0.8362], ["O", 0.7294, 0.4587, 0.9408], ["Ti", 0.8584, 0.6653, 0.7657], ["Ti", 0.9112, 0.5335, 0.8356], ["Nb", 0.3214, 0.5092, 0.9001], ["O", 0.957, 0.3868, 0.8159], ["O", 0.0658, 0.7069, 0.8769], ["O", 0.4209, 0.42, 0.8042], ["Ti", 0.0492, 0.2824, 0.7931], ["Ti", 0.1024, 0.3791, 0.5814], ["Nb", 0.449, 0.0666, 0.522], ["Nb", 0.5722, 0.7579, 0.7395], ["O", 0.5951, 0.1427, 0.627], ["O", 0.2945, 0.6927, 0.9158], ["Ti", 0.9554, 0.1966, 0.7176], ["O", 0.1214, 0.0085, 0.6422], ["O", 0.5786, 0.1082, 0.5521], ["Nb", 0.4333, 0.4226, 0.6745], ["O", 0.0423, 0.0995, 0.5281], ["Ti", 0.4004, 0.5684, 0.8004], ["O", 0.3948, 0.4652, 0.9548], ["O", 0.4835, 0.1122, 0.9133], ["O", 0.0666, 0.7083, 0.9585], ["Ti", 0.4856, 0.7985, 0.5635], ["Nb", 0.3668, 0.3694, 0.5006], ["O", 0.6909, 0.0027, 0.9383], ["O", 0.9961, 0.1635, 0.8229], ["Nb", 0.8346, 0.9057, 0.7149], ["O", 0.1213, 0.4036, 0.7498], ["O", 0.1391, 0.8521, 0.7199], ["O", 0.6596, 0.646, 0.4759], ["O", 0.2373, 0.206, 0.6812], ["O", 0.1212, 0.235, 0.5993], ["Ti", 0.4575, 0.1597, 0.646], ["Ti", 0.3551, 0.4328, 0.5856], ["Ti", 0.3355, 0.2916, 0.8181], ["O", 0.6745, 0.9226, 0.7003], ["O", 0.7716, 0.4715, 0.8321], ["Ti", 0.4321, 0.7049, 0.6452], ["O", 0.1376, 0.0949, 0.4476], ["Ti", 0.0646, 0.8192, 0.7638], ["O", 0.9209, 0.9857, 0.4657], ["O", 0.3256, 0.2491, 0.7637], ["O", 0.3078, 0.4179, 0.7057], ["O", 0.5811, 0.6053, 0.9778], ["Nb", 0.8746, 0.1885, 0.8575], ["O", 0.9283, 0.293, 0.8952], ["O", 0.3113, 0.7778, 0.6656], ["O", 0.3586, 0.3692, 0.4418], ["Nb", 0.5618, 0.5861, 0.5112], ["O", 0.1662, 0.6161, 0.7034], ["Ti", 0.1672, 0.7497, 0.6802], ["O", 0.5623, 0.4566, 0.7011], ["O", 0.4408, 0.2306, 0.5061], ["O", 0.3792, 0.9188, 0.8794], ["O", 0.0126, 0.6751, 0.7495], ["O", 0.1335, 0.8249, 0.4773], ["O", 0.5312, 0.7764, 0.6141], ["O", 0.869, 0.6767, 0.8165], ["Nb", 0.0226, 0.78, 0.5108], ["O", 0.0514, 0.3894, 0.5317], ["O", 0.5044, 0.5376, 0.8976], ["O", 0.3432, 0.1059, 0.6142], ["O", 0.5138, 0.8987, 0.7528], ["O", 0.1143, 0.5915, 0.4481], ["O", 0.6512, 0.1115, 0.4508], ["O", 0.9691, 0.5033, 0.9557], ["Ti", 0.8779, 0.4073, 0.9274], ["Nb", 0.195, 0.1331, 0.6339], ["O", 0.7548, 0.3906, 0.4692], ["O", 0.4484, 0.4638, 0.5445], ["O", 0.3371, 0.7164, 0.5872], ["O", 0.516, 0.7081, 0.6924], ["O", 0.1322, 0.8144, 0.5574], ["Ti", 0.4584, 0.0459, 0.866], ["O", 0.409, 0.3335, 0.6245], ["Nb", 0.6181, 0.1668, 0.9361], ["O", 0.6404, 0.139, 0.9917], ["O", 0.3344, 0.6137, 0.8456], ["O", 0.8944, 0.2794, 0.7556], ["O", 0.7349, 0.9573, 0.6088], ["O", 0.8378, 0.4729, 0.5404], ["O", 0.0758, 0.5674, 0.8087], ["Ti", 0.7816, 0.5592, 0.5783], ["O", 0.8772, 0.3209, 0.9763], ["O", 0.6246, 0.1479, 0.7305], ["O", 0.4568, 0.0422, 0.6816], ["O", 0.7339, 0.749, 0.7428], ["O", 0.872, 0.8651, 0.9765], ["O", 0.9806, 0.4369, 0.4655], ["O", 0.5555, 0.3107, 0.9566], ["Nb", 0.3433, 0.8365, 0.9259], ["O", 0.7448, 0.8051, 0.886], ["O", 0.7699, 0.4714, 0.6219], ["O", 0.9331, 0.5257, 0.8886], ["O", 0.8904, 0.0564, 0.7115], ["Nb", 0.78, 0.8649, 0.5674], ["O", 0.2849, 0.3334, 0.5558], ["O", 0.8556, 0.0314, 0.8695], ["O", 0.2859, 0.0715, 0.5229], ["O", 0.499, 0.472, 0.4765], ["Ti", 0.1056, 0.5072, 0.4979], ["O", 0.8688, 0.2142, 0.4951], ["O", 0.5991, 0.9922, 0.8545], ["O", 0.4631, 0.8172, 0.96], ["O", 0.1514, 0.7858, 0.805], ["O", 0.2407, 0.9243, 0.9513], ["Nb", 0.1817, 0.6884, 0.5824], ["O", 0.194, 0.5046, 0.9433], ["O", 0.4313, 0.9331, 0.5564], ["Ti", 0.1352, 0.556, 0.7537], ["Ti", 0.7915, 0.3755, 0.7894], ["Nb", 0.726, 0.9485, 0.8867], ["Nb", 0.5571, 0.4863, 0.9435], ["O", 0.0753, 0.6287, 0.5323], ["Ti", 0.6952, 0.1011, 0.5877], ["Ti", 0.1622, 0.6585, 0.84], ["O", 0.9626, 0.2678, 0.6707], ["O", 0.2532, 0.4968, 0.5016], ["Ti", 0.2288, 0.2887, 0.7277], ["O", 0.7827, 0.0354, 0.5446], ["O", 0.9145, 0.8683, 0.7635], ["Ti", 0.8723, 0.3737, 0.4994], ["O", 0.3381, 0.3783, 0.8748], ["O", 0.1141, 0.7119, 0.6295], ["O", 0.2205, 0.2732, 0.4854], ["O", 0.4714, 0.9915, 0.4765], ["O", 0.978, 0.4087, 0.6097], ["O", 0.2772, 0.5886, 0.7706], ["O", 0.1834, 0.3008, 0.8194], ["Ti", 0.5619, 0.0163, 0.7176], ["O", 0.6388, 0.5779, 0.5592], ["O", 0.8254, 0.7129, 0.5813], ["O", 0.7719, 0.2413, 0.8229], ["O", 0.9227, 0.8858, 0.5371], ["O", 0.4864, 0.2669, 0.6874], ["O", 0.9029, 0.8236, 0.6809], ["O", 0.7453, 0.3092, 0.6791], ["O", 0.1004, 0.1622, 0.975], ["O", 0.5159, 0.6601, 0.7766], ["O", 0.722, 0.2028, 0.9005], ["O", 0.6432, 0.8287, 0.5454], ["Nb", 0.0665, 0.5958, 0.9209], ["Ti", 0.6298, 0.3027, 0.7139], ["O", 0.4141, 0.5483, 0.6367], ["Ti", 0.166, 0.1325, 0.4996], ["O", 0.1685, 0.5293, 0.8776], ["O", 0.7987, 0.2233, 0.6005], ["O", 0.8432, 0.5177, 0.7621], ["Nb", 0.8478, 0.332, 0.6354], ["O", 0.6642, 0.3579, 0.7616], ["O", 0.094, 0.1946, 0.7438], ["O", 0.4604, 0.7013, 0.5198]]}, "definitions": "The barrier for holes is the channel's valence edge less the insulator's, and that for electrons is the insulator's conduction edge less the channel's. By our own rule, the glass's valence edge passes over one filled level for every 20 anions, which in oxides usually puts it 0.2 to 0.7 eV under the highest, and with nitrogen can put it further. Its conduction edge passes over up to as many empty levels that are spread over fewer than ten atoms.", "run_times": ["r²SCAN and HSE06 on the channel's crystal in our DFT code (8 atoms): 279 s on 16 vCPUs (AMD EPYC).", "melt, quench and vibrations of the glass with PET-MAD, 6 runs (96 atoms): 1,550 to 1,651 s each on 4 vCPUs (AMD EPYC).", "r²SCAN relaxation of the glass in our DFT code, 6 runs (96 atoms): 234 to 542 s each on 16 vCPUs (AMD EPYC).", "levels of the glass in our DFT code, once with HSE06 and twice with dielectric-dependent PBE0, 6 runs (96 atoms): 279 to 1,022 s each on 16 vCPUs (AMD EPYC, Intel Xeon).", "melt and quench of the insulator on the channel with PET-MAD, 10 runs (244 atoms): 596 to 1,836 s each on 16 vCPUs (AMD EPYC, Intel Xeon).", "r²SCAN relaxation of the stack in our DFT code, 10 runs (244 atoms): 278 to 617 s each on 16 vCPUs (AMD EPYC, Intel Xeon)."]}